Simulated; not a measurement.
{"property": "capture of carriers at a defect's level", "host": "β-Si₃N₄", "formula": "Si3N4", "space_group": "P6_3/m", "defect": "B on a site of Si next to C on a site of Si", "symbol": "B_Si–C_Si", "level": "(-1/-2)", "series": ["Capture at the levels of B_Si–C_Si in β-Si₃N₄", "Capture at the (-1/-2) level of B_Si in β-Si₃N₄, alone and with a neighbouring defect", "Capture at the (-1/-2) level of C_Si in β-Si₃N₄, alone and with a neighbouring defect"], "method": "Every value is calculated by DFT, and not measured, in our plane-wave PAW DFT code. Each is under its method's name: the screened hybrid HSE06; DD-r²SCAN, which is r²SCAN with a share of 1/ε∞ = 0.248 of unscreened exact exchange; the middle-range hybrid HISS; or plain r²SCAN, whose gap is too narrow. The cell has 168 sites, on r²SCAN's lattice, with one mean-value k-point and smooth cutoffs centred on 480 eV (HSE06 and HISS) and 510 eV (DD-r²SCAN and r²SCAN). Each charge's start came from a search of many sites, shapes and spins in r²SCAN and HSE06, on an earlier build. HSE06 relaxed those starts. To find two states that a downhill path joins, one charge's structure is then given the other charge and relaxed. Each method relaxed both states at those spins, and followed each along the line through the minima, with closed shells kept unpolarised. Lower electronic states were searched for at both minima's structures, and not at the other points. The points take a looser SCF tolerance than the default, which moved a test's energy by under 0.2 meV. Where the carrier leaves its orbital on the defect, the difference of the two curves is extended as a straight line. Levels have Kumagai and Oba's correction (Phys. Rev. B 89, 195205), and count from that method's own band edges. The ions beyond the cell are added, as a second vibration that a point charge displaces, to the relaxation energies, Huang–Rhys factors, light, barriers and cross-sections. Cross-sections follow Alkauskas, Yan and Van de Walle (Phys. Rev. B 90, 075202), on each method's anharmonic curves. All take HSE06's electron–phonon coupling with the bands within 26 meV of the edge, uncorrected for the cell's charge, and a point charge's Sommerfeld factor at HSE06's harmonic mean mass. That analysis is by our own code. There is no spin–orbit coupling, dispersion term, vibrational entropy or narrowing of the gap by vibrations.", "lab_check": {"result": "This kind missed most of the marks that were set before it was compared with measurements. Only its levels passed. The figures are HSE06's, mostly for Si, Ge and GaN, and no gate oxide or silicon nitride was checked.", "levels": "Passed in HSE06 and DD-r²SCAN, and missed in the other two. 55 of 57 were found, and missed by 0.13 eV on average (10% of the gap), and by up to 0.67. DD-r²SCAN's missed by 0.13, HISS's by 0.18 and r²SCAN's by 0.28. Differences within a host missed by 0.14 eV, which is 90% of their mean size, though those over 0.2 eV had the right sign in 93% of pairs. The only three in oxides (Ga₂O₃ and ZnO) were all about 0.4 eV too shallow (34 to 71% of their depth). HSE06's gaps of GaN and AlN are 8% too narrow, and the other hybrids' 5 to 16% too wide. Oxides' gaps may be further off.", "relaxation_energies": "Missed. 20 were too large by 0.17 eV on average (53% of the measured mean), as an offset and not a factor, and the other hybrids' were larger still. In GaN about 0.07 eV of that comes from how the measured ones are defined. Changes within a host were good to 28%, and those over 0.1 eV had the right sign in 96% of pairs. Ten phonon energies were 37% too low, largely as they leave out the ions beyond the cell.", "light": "Missed. All 16 energies were too low, by 0.45 eV on average (17%; DD-r²SCAN's missed by 12% and HISS's by 11%) and by up to 1.3 in ZnO, though changes over 0.2 eV within a host all had the right sign. Ten widths in GaN were within 11% on average, but their order was unreliable.", "cross_sections": "Missed badly. 30 of 44 got a value. The 16 that release under three times their relaxation energy were off by a median factor of 10, and by up to 10⁵. The other 14 were off by a median factor of about 6,000, and by up to 10¹⁰ or more, nearly all too low, as were all 7 at attractive centres.", "barriers": "Missed. The cross-sections' own had a value for only 11, which missed by 0.02 eV on average, or as much as their size. Of the 16 classical barriers on the curves, 8 were under 0.1 eV, and the rest were 0.12 to 2.3 eV. So a high barrier or a small cross-section here doesn't show that the real capture is slow."}, "known_error": "A random sample, of 69 levels of 25 defects, was repeated in HSE06 in a cell about twice as large, at one k-point. In gaps over 2 eV the levels moved by 0.3% of the gap on average, the relaxation energies by 1.5% of their mean and the barriers by 5% of theirs. In narrower gaps those were 1.3%, 7% and 27%, the last mostly in a few cases. Cross-sections typically moved under twofold, but at worst by over 10⁵ (in Ge). By the later, fuller set of those repeats, about one in nine distances between the minima, and one in seven Huang–Rhys factors, moved by 10% or more. Searching 26 crossings in all coordinates changed their barriers by about 20% of their mean, and lowered 5 by over 0.1 eV. In a small cell, VASP's HSE06 repeated 172 sums of the two relaxation energies to 0.3% of their mean in the wider gaps, and to 0.5% in the narrower. In one more it ended in another electronic state, and was 55% higher. A barrier that rests on an extended curve is rough. Searching 61 defects again, with three times the random moves, found a lower state at 7 of their 183 stable charges (4%).", "definitions": "Q is the mass-weighted distance along the straight line from the higher charge's minimum (x = 0) to the lower's (x = 1). A charge's relaxation energy is its energy at the other's structure above its own minimum. Its phonon energy is from the cell's curvature along Q about that minimum, and its Huang–Rhys factor counts the phonons in its relaxation. A barrier on the curves is the least classical energy at which the two states meet, with the carrier at its band's edge. Tunnelling or a crossing off the line can make a real activation energy far lower, and a repulsive centre's field adds to it. Marcus's is (released − λ)²/4λ, for the mean relaxation energy λ, where the two are within twofold. A capture is inverted if it releases more than the final charge's relaxation energy. Light's energies are vertical ones, between the level and that band's edge. They're given where they lie in the gap and both charges keep the carrier on the defect, and don't show that it glows. A width is at half height, for a Gaussian. It takes one vibration along the line for all those in the cell, and so is narrower than they would give wherever soft and stiff ones both take part. A cross-section is for direct capture by many phonons alone, into one final structure, and is the coefficient over √(3kT/m), with the density-of-states mass. It leaves out capture through excited or hydrogen-like states, other vibrations, Auger capture and light, so a real one can be far larger. The carrier is taken to be in its band, though many oxides trap holes by themselves. A host's atom between the sites, with an empty site beside it, has sometimes just swung aside by about 1 Å, with its bonds whole. A small v is a vacancy.", "notes_with_values_in_HSE06_unless_they_name_another_method": ["Some of these results are doubtful; see the notes after them."], "band_gap_eV": {"HSE06": 5.77, "DD-r²SCAN": 6.95, "HISS": 6.62, "r²SCAN": 4.99}, "level_above_valence_band_eV": {"HSE06": 4.4, "DD-r²SCAN": 4.75, "HISS": 4.81, "r²SCAN": 3.65}, "distance_between_the_minima_u½Å": {"HSE06": 3.32, "DD-r²SCAN": 3.33, "HISS": 3.41, "r²SCAN": 3.19}, "longest_move_of_an_atom_Å": {"HSE06": 0.47, "DD-r²SCAN": 0.47, "HISS": 0.49, "r²SCAN": 0.44}, "part_of_each_relaxation_energy_from_ions_beyond_the_cell_eV": 0.21, "states": [{"charge": -1, "net_spin_μB": 0, "structure_in_HSE06": "One B lies on a 4-fold site of Si, with 4 N at 1.57 to 1.70 Å. One C lies on a 4-fold site of Si, with 4 N at 1.51 to 1.58 Å. Those two atoms are 2.76 Å apart.", "relaxation_energy_eV": {"HSE06": 1.24, "DD-r²SCAN": 1.23, "HISS": 1.33, "r²SCAN": 1.08}, "phonon_energy_meV": {"HSE06": 64, "DD-r²SCAN": 63, "HISS": 68, "r²SCAN": 58}, "Huang_Rhys_factor": {"HSE06": 18.0, "DD-r²SCAN": 18.0, "HISS": 18.0, "r²SCAN": 17.0}}, {"charge": -2, "net_spin_μB": 1, "structure_in_HSE06": "One B lies on a 4-fold site of Si, with 4 N at 1.59 to 1.63 Å. One C lies 0.53 Å from a 4-fold site of Si, with 3 N at 1.44 to 1.47 Å. Those two atoms are 2.48 Å apart.", "relaxation_is_a_rough_one_from_an_extended_curve_in": "HSE06, DD-r²SCAN, HISS and r²SCAN", "relaxation_energy_eV": {"HSE06": 2.33, "DD-r²SCAN": 2.76, "HISS": 2.81, "r²SCAN": 2.23}, "phonon_energy_meV": {"HSE06": 43, "DD-r²SCAN": 45, "HISS": 45, "r²SCAN": 43}, "Huang_Rhys_factor": {"HSE06": 51.0, "DD-r²SCAN": 59.0, "HISS": 59.0, "r²SCAN": 48.0}}], "electron_capture": {"reaction": "B_Si–C_Si(-1) + e⁻ → B_Si–C_Si(-2)", "centre": "repulsive", "energy_released_eV": {"HSE06": 1.37, "DD-r²SCAN": 2.2, "HISS": 1.81, "r²SCAN": 1.34}, "barrier_rests_on_an_extended_curve_in": "HSE06, DD-r²SCAN and r²SCAN", "barrier_on_the_curves_eV": {"DD-r²SCAN": 0.05}, "Marcus's_barrier_eV": {"HSE06": 0.02}, "absorbed_light_that_frees_the_carrier_eV": {"HSE06": 2.6, "DD-r²SCAN": 3.42, "HISS": 3.15, "r²SCAN": 2.42}, "direct_multiphonon_cross_section_at_300_K_cm²": {"HSE06": 3.3e-20, "DD-r²SCAN": 1.9e-18, "HISS": 4.5e-20, "r²SCAN": 1e-19}, "its_range_among_the_hybrids_in_decades": 1.8, "in_HSE06": {"coupling_eV_per_u½Å": 0.016, "coupling_taken_at": "B_Si–C_Si(-2)", "Sommerfeld_factor_at_300_K": 0.0019, "coefficient_at_300_K_cm³_per_s": 4.5e-13, "cross_section_cm²": {"150 K": 8e-22, "450 K": 2.6e-19}, "its_activation_energy_near_300_K_eV": 0.14}}, "hole_capture": {"reaction": "B_Si–C_Si(-2) + h⁺ → B_Si–C_Si(-1)", "centre": "attractive", "energy_released_eV": {"HSE06": 4.4, "DD-r²SCAN": 4.75, "HISS": 4.81, "r²SCAN": 3.65}, "barrier_on_the_curves_eV": {"HSE06": "not found, as the level stops moving", "DD-r²SCAN": "not found, as the level stops moving", "HISS": "not found, as the level stops moving", "r²SCAN": "not found, as the level stops moving"}, "Marcus's_barrier_eV": {"HSE06": 0.96}, "emitted_light_eV": {"HSE06": 3.17, "DD-r²SCAN": 3.53, "HISS": 3.48, "r²SCAN": 2.57}, "its_width_at_0_K_eV": {"HSE06": 0.44, "DD-r²SCAN": 0.44, "HISS": 0.44, "r²SCAN": 0.45}, "no_cross_section": "The curves give none."}, "agreement_between_methods": {"the_level_lies": {"in the gap's upper half": "HSE06, DD-r²SCAN, HISS and r²SCAN"}, "the_electron's_capture_is": {"not inverted": "HSE06, DD-r²SCAN, HISS and r²SCAN"}, "the_hole's_capture_is": {"inverted": "HSE06, DD-r²SCAN, HISS and r²SCAN"}, "range_of_λ_among_the_hybrids_as_percent_of_its_mean": 15}, "atoms_in_HSE06": {"orbital_that_takes_the_carrier": "By Löwdin's projections at x = 0.5 and one k-point, which can make like atoms differ, it has 48% on C1 (mostly p) and 16% on N5 (mostly p), and 3% on the half of the atoms that is furthest from the defect.", "bonds_and_near_distances_that_change_most_Å_from_-1_to_-2": ["N5–C1 1.575 → 2.471", "Si1–N5 1.776 → 1.618", "N5–Si2 1.766 → 1.622", "N1–B1 1.699 → 1.594", "N2–C1 1.518 → 1.452", "N1–C1 1.507 → 1.442"], "columns": "atom | place at x = 0, in Å from the defect's middle | move to x = 1, in Å | moments at x = 0 and 1, in μB | Bader charges likewise", "nearest_atoms": ["B1 | 0.01 -0.02 1.38 | -0.01 0.01 0.10 | 0.00 0.03 | 2.24 2.25", "C1 | -0.01 0.02 -1.38 | 0.02 -0.23 0.38 | 0.00 0.54 | 1.19 1.06", "N1 | -0.03 0.82 -0.10 | 0.01 -0.07 0.18 | 0.00 0.05 | -1.75 -1.84", "N2 | 1.22 -0.87 -1.44 | 0.01 -0.07 0.12 | 0.00 0.07 | -1.89 -1.94", "N3 | -1.24 -0.89 -1.44 | 0.01 -0.04 0.10 | 0.00 0.06 | -1.91 -1.96", "N4 | 1.29 -0.92 1.44 | 0.00 -0.02 0.07 | 0.00 0.00 | -2.34 -2.33", "N5 | -0.02 0.89 -2.69 | 0.13 0.23 -0.39 | 0.00 0.04 | -1.89 -2.29", "N6 | -1.29 -0.92 1.45 | -0.01 -0.04 0.05 | 0.00 0.00 | -2.34 -2.33", "N7 | 0.00 0.93 2.75 | -0.01 -0.01 0.06 | 0.00 0.01 | -2.30 -2.33", "Si1 | 0.02 0.04 -4.25 | 0.01 0.09 -0.10 | 0.00 0.01 | 3.17 3.19", "Si2 | -0.21 2.64 -2.83 | 0.02 0.07 -0.12 | 0.00 0.01 | 3.17 3.18"]}, "curves_in_HSE06": {"columns": "x | Q in u½Å | the cell's energy in eV above its own minimum, of B_Si–C_Si(-1) | of B_Si–C_Si(-2). Brackets mark a point that the curve leaves out, as one charge's electrons are changing their state there or before it, and a dash one that wasn't obtained.", "points": ["-0.46 | -1.53 | 2.664 | (4.390)", "-0.39 | -1.29 | 1.639 | (3.430)", "-0.25 | -0.83 | 0.499 | (2.349)", "0.00 | 0.00 | 0.000 | (1.776)", "0.25 | 0.83 | 0.184 | 1.343", "0.50 | 1.66 | 0.470 | 0.634", "0.75 | 2.49 | 0.735 | 0.156", "1.00 | 3.32 | 1.029 | 0.000", "1.24 | 4.10 | 1.412 | 0.129", "1.51 | 5.02 | 2.082 | 0.582", "1.81 | 6.00 | 3.130 | 1.382", "2.13 | 7.07 | (4.664) | 2.591"]}, "host_crystal": {"primitive_cell_Å": ["0.0000 0.0000 -2.9061", "3.8027 -6.5865 0.0000", "-7.6055 0.0000 0.0000"], "supercell_matrix": [[0, 2, 1], [0, 1, -1], [-4, -1, 0]], "nearest_image_Å": 13.2, "means_over_directions_in_r²SCAN": {"optical_permittivity": 4.02, "static_permittivity": 7.75, "mean_longitudinal_optical_phonon_meV": 130}, "masses_of_one_band_and_valley_in_HSE06": {"electron": {"density_of_states": 0.71, "harmonic_mean": 0.47}, "hole": {"density_of_states": 1.0, "harmonic_mean": 0.96}}}, "notes_on_the_results": {"notes_with_values_in_HSE06_unless_they_name_another_method": ["In the search for starts this pair at -1 and -2 lay above its separated parts at every Fermi level, so there it isn't bound, and would last only while they can't move.", "In HSE06, DD-r²SCAN, HISS and r²SCAN the level stops moving along the line before it reaches the valence band. An excited state, which an extended curve may follow, or other motions could still take it there, so this doesn't show that holes are captured slowly."]}, "run_times": ["HSE06 relaxation and search for lower electronic states in our DFT code, 3 runs (168 atoms): 17 to 21 s each on one H100.", "HSE06 in our DFT code: both charges' relaxations, the points of both curves, and the searches for lower electronic states (168 atoms): 123 s on one H100.", "HSE06 relaxation of the perfect supercell, and band edges in the primitive cell, in our DFT code (168 atoms): 27 s on one H200.", "HSE06 electron–phonon couplings with the band edges in our DFT code (168 atoms): 102 s on one H100.", "DD-r²SCAN in our DFT code: both charges' relaxations, the points of both curves, and the searches for lower electronic states (168 atoms): 148 s on one H100.", "DD-r²SCAN relaxation of the perfect supercell, and band edges in the primitive cell, in our DFT code (168 atoms): 17 s on one H200.", "HISS in our DFT code: both charges' relaxations, the points of both curves, and the searches for lower electronic states (168 atoms): 181 s on one H100.", "HISS relaxation of the perfect supercell, and band edges in the primitive cell, in our DFT code (168 atoms): 37 s on one H200.", "r²SCAN in our DFT code: both charges' relaxations, the points of both curves, and the searches for lower electronic states (168 atoms): 520 s on 32 vCPUs (AMD EPYC 9755).", "r²SCAN relaxation of the perfect supercell, and band edges in the primitive cell, in our DFT code (168 atoms): 12 s on 32 vCPUs (AMD EPYC)."]}